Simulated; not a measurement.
{"formula": "Sn2GeTe3", "space_group": "Pm", "property": "refractive index and optical absorption", "method": {"name": "r²SCAN+rVV10 by independent particles, moved to HSE06's gap, without excitons, local fields, phonons or spin–orbit coupling", "program": "dft", "known_error": "In our test on PbTe, whose gap spin–orbit coupling nearly closes, this method falsely made it a solar cell of 28% efficiency."}, "notes": ["If p, d or f levels of Te form a band edge, spin–orbit coupling mixes them, which can brighten a weak or forbidden transition, though not one that parity forbids, and can shrink the spread between polarisations.", "Coordinates of k are in the reciprocal axes of the conventional cell.", "The remaining notes are on the crystal's structure and ground state.", "The ground state's band edges weren't searched for again with spin–orbit coupling, so its gap with that may be too wide. The ground state's two gaps alone don't show whether spin–orbit coupling has inverted the bands."], "caution": "Some of these results are doubtful; see the notes after them.", "structure": {"cell": {"a": 12.523, "b": 4.368, "c": 13.471, "beta": 91.91}, "sites": [["Sn", "1a", 0, 0, 0], ["Sn", "1a", 0.0003, 0, 0.6657], ["Sn", "1a", 0.0038, 0, 0.3346], ["Sn", "1a", 0.5011, 0, 0.6713], ["Sn", "1a", 0.5035, 0, 0.0046], ["Sn", "1a", 0.5062, 0, 0.3382], ["Sn", "1b", 0.2552, 0.5, 0.8269], ["Sn", "1b", 0.2573, 0.5, 0.1689], ["Ge", "1b", 0.2661, 0.5, 0.4959], ["Ge", "1b", 0.758, 0.5, 0.8208], ["Ge", "1b", 0.7598, 0.5, 0.1554], ["Ge", "1b", 0.7633, 0.5, 0.4884], ["Te", "1a", 0.2434, 0, 0.67], ["Te", "1a", 0.2441, 0, 0.0126], ["Te", "1a", 0.2476, 0, 0.3556], ["Te", "1a", 0.7442, 0, 0.684], ["Te", "1a", 0.7457, 0, 0.0186], ["Te", "1a", 0.7482, 0, 0.3516], ["Te", "1b", 0.4903, 0.5, 0.513], ["Te", "1b", 0.4973, 0.5, 0.8465], ["Te", "1b", 0.4996, 0.5, 0.1806], ["Te", "1b", 0.9851, 0.5, 0.8421], ["Te", "1b", 0.9873, 0.5, 0.1763], ["Te", "1b", 0.9871, 0.5, 0.5087]], "relaxed_in": "r²SCAN+rVV10", "starting_structure": "a calculated one from the Alexandria database"}, "values": {"refractive_index_at_long_wavelengths": 6.13, "electronic_permittivity": 37.5, "refractive_index_at_589_nm": 4.71, "refractive_index_at_589_nm_by_polarisation": {"along b": 4.5, "at 42° from a": 4.44, "at 40° from c": 5.2}, "birefringence_at_long_wavelengths": 0.287, "birefringence_at_589_nm": 0.756, "abbe_number": null, "onset_of_direct_absorption_at_1_per_μm_eV": 0.55, "onset_above_band_gap_eV": 0.27, "onset_of_direct_absorption_at_10_per_μm_eV": 0.94, "direct_absorption_at_589_nm_per_μm": 120, "efficiency_of_an_ideal_solar_cell_0.5_μm_thick_by_direct_absorption_percent": 4.0}, "ground_state": {"method": "r²SCAN+rVV10", "program": "dft", "energy_above_hull_meV_per_atom": 24, "magnetic_order": "none"}, "notes_on_the_results": {"notes": ["Spin–orbit coupling takes much of HSE06's gap, so this spectrum, which lacks it, may be far from the real one.", "Every transition is moved up by 0.10 eV, which makes the least direct gap 0.28 eV, as in HSE06. That is also its band gap.", "The transition across r²SCAN+rVV10's least direct gap, at the zone-boundary point k = (0, 0.5, 0), is weak: its Kane energy 2|p|²/m is 0.34 eV, as a mean over polarisations. The first transition at that point whose mean Kane energy is 1 eV or more lies 0.25 eV higher.", "Some polarisation reaches 1 per μm at 0.51 eV, and at 0.67 eV all of them do, a spread of 0.16 eV. The first polarisation lies at 8° from c and the last along b, 90° apart.", "Up to 7 eV, the mean ε₂, smoothed by 0.1 eV, has peaks of 59 at 1.9 eV and 5.3 at 6.0 eV.", "Light of 589 nm lies above the direct gap, so the index there is the real part of a complex one, which we haven't tested and which can change fast with the wavelength. The mean index doesn't rise from 656 nm to 486, where it is 5.94 and 2.67, so it has no Abbe number.", "Sunlight (AM1.5G) offers 69.0 mA/cm² above the band gap of 0.28 eV, of which a film 500 nm thick on a mirror, with no reflection at its front, absorbs 64.8. With only the radiative loss of a perfect absorber with that gap, a film's efficiency would be 4.0%.", "Spin–orbit coupling, which is left out, narrows the least direct gap by 0.13 eV, and may move the onsets by as much. A solar cell's efficiency could be far from this one.", "Spin–orbit coupling may invert these bands, which would make this spectrum's edge false.", "The onsets share the error of HSE06's gap. In our tests on 27 semiconductors to which it gave under 1 eV, HSE06 missed the measured gap by 0.2 eV on average.", "The remaining notes are on the crystal's structure and ground state.", "In r²SCAN+rVV10, a gap as narrow as this crystal's is often half the real one, or less."]}, "run_times": {"this_property": ["HSE06 single point with band energies, 3 runs (24 atoms, 18 k-points): from 50 s (bands at 5 k-points) to 2.1 min (bands at 7 k-points) on 32 vCPUs, summing to 4.4 min.", "r²SCAN+rVV10 single point with independent-particle optics (24 atoms, 48 k-points, 308 bands, k·p interpolation between the k-points): 2.3 min on 16 vCPUs (Intel Xeon).", "r²SCAN+rVV10 single point with independent-particle optics (24 atoms, 48 k-points, 1 k-point for the optics, 32 empty bands): 94 s on 16 vCPUs (Intel Xeon).", "Together these used 3.4 vCPU-hours."]}}